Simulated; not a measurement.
{"formula": "Hf4FeSi", "space_group": "P4/mcc", "property": "magnetic ordering temperature, exchange couplings and magnons", "method": {"name": "r²SCAN linear response, with a classical Monte Carlo", "program": "The DFT code and UppASD 6.0.2"}, "notes": ["The spins are turned slightly, with all the electrons free to relax, and the energy is mapped on E = −Σ J e·e over pairs of unit vectors, so a positive J favours parallel spins.", "The Curie–Weiss temperature is much rougher than an ordering temperature, and can have the wrong sign where couplings compete.", "A coupling's neighbours are the number of such pairs that an atom of its first site has, on average.", "The values leave out spin–orbit coupling.", "The remaining notes are on the crystal's structure and ground state.", "r²SCAN puts the magnetic metals Cr, Fe and Co too low in energy beside many of their compounds, so one that has been made can seem unstable, most of all where that element is among its competing phases.", "r²SCAN can give a metal moments that are too large, or that the real one lacks, and can choose the wrong order."], "caution": "Some of these results are doubtful; see the notes after them.", "values": {"curie_temperature_K": 475, "mean_field_temperature_K": 705, "curie_weiss_temperature_K": 705, "model_keeps_the_order": true, "magnon_bandwidth_meV": 380, "mean_spins_by_hirshfeld_partitioning_μB": {"Fe": 1.86}, "chief_couplings": [{"pair": "Fe–Fe", "distance_Å": 2.59, "neighbours": 2, "J_meV": 60.5}, {"pair": "Fe–Fe", "distance_Å": 5.18, "neighbours": 2, "J_meV": 7.2}, {"pair": "Fe–Fe", "distance_Å": 6.54, "neighbours": 4, "J_meV": -8.2}, {"pair": "Fe–Fe", "distance_Å": 7.03, "neighbours": 8, "J_meV": 6.1}]}, "structure": {"cell": {"a": 6.538, "c": 5.181}, "sites": [["Hf", "8m", 0.1566, 0.3363, 0], ["Fe", "2a", 0, 0, 0.25], ["Si", "2c", 0.5, 0.5, 0.25]], "relaxed_in": "r²SCAN", "starting_structure": "a calculated one from the Alexandria database"}, "ground_state": {"method": "r²SCAN", "program": "dft", "energy_above_hull_meV_per_atom": 84, "magnetic_order": "ferromagnetic"}, "notes_on_the_results": {"notes": ["In this calculation it is a metal. The moment on Hf (0.25 μB) counts as induced, and not as a spin. Induced moments are by Hirshfeld's partitioning. The spins of Fe are given the atoms' own moments, by Hirshfeld's partitioning, since the DFT code's figure for the moment that turns with each is much smaller, or of the other sign. The magnons depend on that choice, and are rough.", "All of one atom's couplings add up to: Fe +182 meV. The model fades them out between 12 and 24 Å, and each sum is of the faded ones, though the chief couplings are given whole.", "In the model this order is stable against every small turn, so no spiral, canting or other order lies lower.", "The magnons are from linear spin-wave theory without anisotropy, and the stiffness D of ħω = Dq² is 2380 meV Å², the geometric mean of three principal values that run from 2000 to 3400. That is an exchange stiffness A of 7.5 pJ/m. The stiffness is for the crystal's own net moment, which is 0.47 times the sum of the model's spins. With the two so far apart, neither stiffness is given as a value. The higher magnons would be broadened by the electrons' spin flips.", "The response is on a k-mesh of 432 points, with a smearing of 0.1 eV.", "A metal's distant couplings converge slowly. In our test on 142 metals of up to 16 atoms, by the force theorem, a k-mesh 1.5 times as fine, with the couplings faded out by 36 Å, changed the mean-field temperature by a median 1%. It changed those stiffnesses and magnon speeds that we would give as values by a median 3%, and one in ten by over 14%, and it reversed the order's stability against small turns in 9 of the metals."]}, "run_times": {"this_property": ["r²SCAN single point (12 atoms, 72 k-points, spin-polarised, light settings): 23 s on 4 vCPUs (Intel Xeon).", "r²SCAN single point with exchange couplings (12 atoms, 432 k-points, spin-polarised): 4.1 min on 16 vCPUs (Intel Xeon).", "UppASD, classical Heisenberg Monte Carlo temperature scan with the model's ground state and spin waves (2 spins and 518 couplings per cell, supercells of some thousands of spins): 4.5 min on 2 vCPUs (AMD EPYC).", "Together these used 76 vCPU-minutes."]}}